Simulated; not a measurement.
{"formula": "C9H18N2O3S", "space_group": "P-1", "property": "Bader charges", "method": {"name": "r²SCAN+rVV10, with Bader's analysis of the density", "program": "our DFT code", "known_error": "In our tests on over 100 crystals, our DFT code's and VASP's mean charges of an element differed by 0.01 e in the median, and by about 0.3 e at most, in perchlorates, where our DFT code's match a calculation with all the electrons."}, "notes": ["Sites are numbered by element in the order of the structure's list, and are given only where an element's atoms differ by 0.05 e or more.", "A Bader charge is not an oxidation state: in a salt it's usually smaller, and in an alloy it also counts how the atoms share the space.", "Our own script averages the atoms' charges, and gives any maximum of the density on a bond between two like atoms of a non-metal or metalloid to those atoms.", "The remaining notes are on the crystal's structure and ground state.", "In a crystal of molecules, the gap in r²SCAN+rVV10 was typically 35 to 45% narrower than by G₀W₀ in our tests."], "caution": "The crystal's structure or ground state is in some doubt; see the notes after the results.", "values": {"mean_charges_e": {"C": 0.25, "H": 0.07, "O": -1.43, "N": -1.34, "S": 3.39}, "charges_of_unlike_sites_e": {"C1": 0.02, "C2": 0.04, "C3": 1.07, "C4": 0.31, "C5": -0.02, "C6": 0.3, "C7": -0.2, "C8": 0.38, "C9": 0.38, "H1": -0.02, "H2": -0.01, "H3": 0.03, "H4": 0.23, "H5": 0.02, "H6": 0.11, "H7": 0.03, "H8": 0.06, "H9": 0.01, "H10": 0.11, "H11": 0.02, "H12": 0.07, "H13": 0.08, "H14": 0.11, "H15": 0.0, "H16": 0.06, "H17": 0.18, "H18": 0.18}, "mean_basin_volumes_Å3": {"C": 9.6, "H": 6.2, "O": 17.3, "N": 11.1, "S": 5.1}}, "structure": {"cell": {"a": 8.131, "b": 8.265, "c": 9.445, "alpha": 104.06, "beta": 97.82, "gamma": 110.44}, "sites": [["C", "2i", 0.0176, 0.1366, 0.1969], ["C", "2i", 0.0776, 0.2214, 0.3676], ["C", "2i", 0.142, 0.6062, 0.8507], ["C", "2i", 0.1833, 0.9238, 0.8682], ["C", "2i", 0.2804, 0.2807, 0.424], ["C", "2i", 0.1836, 0.3219, 0.838], ["C", "2i", 0.2821, 0.7584, 0.4303], ["C", "2i", 0.4084, 0.7803, 0.8307], ["C", "2i", 0.4106, 0.6147, 0.8257], ["H", "2i", -0.0411, 0.6615, 0.5984], ["H", "2i", -0.0029, 0.8774, 0.5807], ["H", "2i", 0.05, 0.017, 0.1657], ["H", "2i", 0.0036, 0.5575, 0.8618], ["H", "2i", 0.0969, 0.2317, 0.1445], ["H", "2i", 0.0424, 0.2742, 0.8433], ["H", "2i", 0.1349, 0.696, 0.4059], ["H", "2i", 0.2189, 0.9911, 0.9894], ["H", "2i", 0.3248, 0.3356, 0.5463], ["H", "2i", 0.2657, 0.0156, 0.8156], ["H", "2i", 0.3189, 0.1656, 0.3894], ["H", "2i", 0.267, 0.3177, 0.9363], ["H", "2i", 0.2007, 0.2391, 0.7368], ["H", "2i", 0.3321, 0.8997, 0.501], ["H", "2i", 0.354, 0.3853, 0.3774], ["H", "2i", 0.3399, 0.6827, 0.4861], ["H", "2i", 0.4861, 0.4386, 0.1852], ["H", "2i", 0.5092, 0.902, 0.8223], ["O", "2i", 0.2598, 0.8467, 0.1846], ["O", "2i", 0.2761, 0.5542, 0.1721], ["O", "2i", 0.4563, 0.1643, 0.7052], ["N", "2i", 0.2396, 0.771, 0.8456], ["N", "2i", 0.2427, 0.5089, 0.8369], ["S", "2i", 0.3464, 0.7489, 0.2571]], "relaxed_in": "r²SCAN+rVV10", "starting_structure": "a measured one from the Crystallography Open Database"}, "ground_state": {"method": "r²SCAN+rVV10", "program": "our DFT code", "energy_above_hull_meV_per_atom": 144, "magnetic_order": "none"}, "notes_on_the_results": {"notes": ["The remaining notes are on the crystal's structure and ground state.", "The crystal's relaxation moved far from the starting structure.", "Its volume ends 7% smaller and its cell's c ends 8% shorter than in the measured structure from which it began. The calculation leaves out thermal and zero-point expansion."]}, "run_times": {"this_property": ["Our DFT code, r²SCAN+rVV10 single point with Bader charges (66 atoms, 80 k-points): 38 s on 16 vCPUs (AMD EPYC)."]}}